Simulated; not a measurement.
{"material": "NiBi", "structure_type": "space group P6_3/mmc", "space_group": "P6_3/mmc (194)", "method": "Plane-wave PAW DFT, on a perfect, fully ordered crystal. r²SCAN, PBEsol and RPBE each relaxed it at 0 K within its space group, and searched its primitive cell for a lower electronic or magnetic state. Each keeps its own lattice. The main method is r²SCAN, whose lattice and moments any further method takes, with no such search. Spin–orbit coupling is left out unless it's named. The linearised Boltzmann equation was solved with harmonic phonons and their couplings from density-functional perturbation theory. It leaves out thermal expansion, anharmonicity, defects, and scattering by other electrons or by spins. A mean resistivity is that of the mean conductivity. A mean free path is the Fermi surface's ρλ over the resistivity, unless it's weighted by the current.", "lab_check": "This method missed its lab check. At room temperature the main method differed from the measured phonon-limited resistivities of 10 compounds by a factor of 1.6 on average (7 too low). Studies of one compound can differ by 70%. It differed from 16 less certain values, most of which include defects' resistance, by a factor of 1.9 on average (15 too low).", "conventional_cell_by_method": {"r²SCAN": {"a_A": 4.1171, "c_A": 5.2414}, "PBEsol": {"a_A": 4.1075, "c_A": 5.1647}, "RPBE": {"a_A": 4.2235, "c_A": 5.3052}}, "primitive_cell_in_r²SCAN": {"vectors_A": [[4.1171, 0.0, 0.0], [-2.0585, 3.5655, 0.0], [0.0, 0.0, 5.2414]], "fractional_sites": [["Ni", 0.0, 0.0, 0.0], ["Ni", 0.0, 0.0, 0.5], ["Bi", 0.3333, 0.6667, 0.25], ["Bi", 0.6667, 0.3333, 0.75]]}, "by_method": {"r²SCAN": {"resistivity_uohm_cm": {"295 K": {"along a": 9.24, "along c": 12.6, "mean": 10.1}, "373 K": {"along a": 11.8, "along c": 16.0, "mean": 12.9}, "673 K": {"along a": 21.3, "along c": 29.1, "mean": 23.4}}, "at_295_K": {"mean_free_path_nm": {"along a": 9.11, "along c": 8.4}, "current_weighted_mean_free_path_nm": {"along a": 10.1, "along c": 10.1}}, "on_the_0_K_Fermi_surface": {"electron_phonon_coupling": 0.353, "transport_coupling": {"along a": 0.369, "along c": 0.394}, "log_mean_phonon_meV": 11.4, "squared_plasma_energy_eV2": {"along a": 44.4, "along c": 34.4}}}, "PBEsol": {"resistivity_uohm_cm": {"295 K": {"along a": 8.42, "along c": 12.1, "mean": 9.38}, "373 K": {"along a": 10.7, "along c": 15.5, "mean": 12.0}, "673 K": {"along a": 19.6, "along c": 28.2, "mean": 21.9}}, "at_295_K": {"mean_free_path_nm": {"along a": 9.43, "along c": 8.97}, "current_weighted_mean_free_path_nm": {"along a": 10.3, "along c": 10.5}}, "on_the_0_K_Fermi_surface": {"electron_phonon_coupling": 0.331, "transport_coupling": {"along a": 0.347, "along c": 0.364}, "log_mean_phonon_meV": 11.7, "squared_plasma_energy_eV2": {"along a": 46.1, "along c": 33.4}}}, "RPBE": {"resistivity_uohm_cm": {"295 K": {"along a": 9.99, "along c": 14.7, "mean": 11.2}, "373 K": {"along a": 12.8, "along c": 18.8, "mean": 14.3}, "673 K": {"along a": 23.4, "along c": 34.4, "mean": 26.2}}, "at_295_K": {"mean_free_path_nm": {"along a": 8.26, "along c": 7.86}, "current_weighted_mean_free_path_nm": {"along a": 8.94, "along c": 9.07}}, "on_the_0_K_Fermi_surface": {"electron_phonon_coupling": 0.354, "transport_coupling": {"along a": 0.372, "along c": 0.39}, "log_mean_phonon_meV": 10.5, "squared_plasma_energy_eV2": {"along a": 41.7, "along c": 29.8}}}, "r²SCAN with spin–orbit coupling": {"resistivity_uohm_cm": {"295 K": {"along a": 12.5, "along c": 16.5, "mean": 13.6}, "373 K": {"along a": 15.9, "along c": 21.1, "mean": 17.3}, "673 K": {"along a": 28.7, "along c": 38.1, "mean": 31.2}}, "at_295_K": {"mean_free_path_nm": {"along a": 7.5, "along c": 7.04}, "current_weighted_mean_free_path_nm": {"along a": 8.56, "along c": 8.65}}, "on_the_0_K_Fermi_surface": {"electron_phonon_coupling": 0.384, "transport_coupling": {"along a": 0.38, "along c": 0.411}, "log_mean_phonon_meV": 11.5, "squared_plasma_energy_eV2": {"along a": 34.2, "along c": 27.6}}}}, "mean_resistivity_at_295_K": {"range_across_methods_as_percent_of_their_mean": 38.0, "over_copper's_in_the_same_functional": {"r²SCAN": 6.12, "PBEsol": 5.78, "RPBE": 6.0, "r²SCAN with spin–orbit coupling": 8.22}}, "convergence_in_r²SCAN_at_295_K": {"meshes": {"electrons": [16, 16, 12], "phonons": [4, 4, 3], "scattering": [16, 16, 12]}, "compared_with": {"electrons": [24, 24, 15], "phonons": [6, 6, 5], "scattering": [24, 24, 18]}, "largest_change_of_the_resistivity_along_an_axis_percent": 0.2}, "run_times": ["r²SCAN relaxation of the crystal, with a search for lower electronic states, in the DFT code (4 atoms): 31 s on 32 vCPUs (AMD EPYC).", "PBEsol relaxation of the crystal, with a search for lower electronic states, in the DFT code (4 atoms): 36 s on 32 vCPUs (Intel Xeon).", "RPBE relaxation of the crystal, with a search for lower electronic states, in the DFT code (4 atoms): 24 s on 32 vCPUs (AMD EPYC).", "r²SCAN phonons and phonon-limited resistivity, in the DFT code, 2 runs (4 atoms): 649 to 740 s each on 32 vCPUs (Intel Xeon).", "PBEsol phonons and phonon-limited resistivity, in the DFT code, 2 runs (4 atoms): 281 to 303 s each on 32 vCPUs (AMD EPYC).", "RPBE phonons and phonon-limited resistivity, in the DFT code, 2 runs (4 atoms): 319 to 766 s each on 32 vCPUs (AMD EPYC, Intel Xeon).", "r²SCAN with spin–orbit coupling phonons and phonon-limited resistivity, in the DFT code, 2 runs (4 atoms): 1,498 to 2,983 s each on 32 vCPUs (AMD EPYC, Intel Xeon).", "r²SCAN phonons and phonon-limited resistivity, in the DFT code (4 atoms): 165 s on one H100."]}